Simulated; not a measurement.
{"formula": "Fe2Pd4Au3", "space_group": "C2/m", "property": "plasma frequency and Fermi velocity", "method": {"name": "r²SCAN", "program": "The DFT code and BoltzTraP2 26.3.1", "known_error": "In our tests on 28 metals, its plasma frequencies missed the measured ones by 13% in the median and were mostly too high, most of all in the magnets Fe and FeSn, at 1.7 and 2.6 times the measured."}, "notes": ["BoltzTraP2 interpolated the bands from 1202 irreducible k-points. The sums over the Fermi surface are at 300 K, without spin–orbit coupling. The plasma frequency is Drude's, unscreened. All electrons are taken to have one mean free path λ, which isn't calculated. Correlations that make electrons heavier are left out.", "These are the figures of the magnetic order that is given, and can change much with that order.", "The remaining notes are on the crystal's structure and ground state.", "r²SCAN puts the magnetic metals Cr, Fe and Co too low in energy beside many of their compounds, so one that has been made can seem unstable, most of all where that element is among its competing phases.", "r²SCAN can give a metal moments that are too large, or that the real one lacks, and can choose the wrong order."], "structure": {"cell": {"a": 9.218, "b": 2.811, "c": 11.594, "beta": 113.53}, "sites": [["Fe", "4i", 0.4487, 0, 0.7799], ["Pd", "4i", 0.2131, 0, 0.8853], ["Pd", "4i", 0.3163, 0, 0.3242], ["Au", "2a", 0, 0, 0], ["Au", "4i", 0.1026, 0, 0.437]], "relaxed_in": "r²SCAN", "starting_structure": "a calculated one from the Alexandria database"}, "values": {"plasma_frequency_eV": 5.55, "rms_fermi_velocity_1e5_m_per_s": 5.25, "resistivity_times_mean_free_path_1e-16_ohm_m2": 10.2, "lowest_plasma_frequency_eV": 4.87, "highest_plasma_frequency_eV": 6.42, "resistivity_times_mean_free_path_along_best_axis_1e-16_ohm_m2": 7.06, "resistivity_times_mean_free_path_along_worst_axis_1e-16_ohm_m2": 14.6, "spin_polarisation_of_current_percent": 49}, "ground_state": {"method": "r²SCAN", "program": "dft", "energy_above_hull_meV_per_atom": 68, "magnetic_order": "ferromagnetic"}, "notes_on_the_results": {"notes": ["The plasma frequency is 6.42 eV along b, 5.25 at 11° from a and 4.87 at 11° from the normal to the ab plane, with a root mean square of 5.55.", "The resistivity times λ is 7.06 × 10⁻¹⁶ Ω m² along b, 12.1 at 17° from a and 14.6 at 17° from the normal to the ab plane, with a harmonic mean of 10.2.", "The mean plasma frequency is 4.79 eV for the majority spin and 2.80 eV for the minority spin, which add in squares. In these sums the two spins have 0.15 and 0.51 states per eV and atom, with root-mean-square velocities of 9.61 and 3.00 × 10⁵ m/s. With one relaxation time, the current's spin polarisation is 49%, in favour of the majority spin."]}, "run_times": {"this_property": ["r²SCAN single point with band energies, 8 runs (9 atoms, 960 k-points, spin-polarised): from 56 s (bands at 401 k-points) to 78 s (bands at 320 k-points) on 16 vCPUs, summing to 8.5 min.", "BoltzTraP2, band interpolation and Boltzmann transport, 3 runs (9 atoms, 19 bands): from 31 s (157 irreducible k-points) to 43 s (1,202 irreducible k-points) on 4 vCPUs (AMD EPYC), summing to 1.9 min.", "Together these used 2.4 vCPU-hours."]}}